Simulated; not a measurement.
{"material": "P-3m1 Ni₂In₃(01-11) on I4/mmm La₂BiO₂(103)", "family": "joints between two conductors", "design": {"substrate": "La2BiO2", "film": "Ni2In3", "fit": 1}, "method": "One abrupt interface between two stoichiometric slabs in vacuum, at 0 K, with the film strained to the substrate. Indices are on the axes of each space group's standard setting. Each crystal was relaxed beforehand in r²SCAN+rVV10 in VASP. The learned potential PET-MAD ranked its faces and endings, and with D3 chose the arrangement, and but for magnetic metals and some other magnets set the film's thinning and inner displacements and each slab's far face, which DFT holds as they are. r²SCAN+rVV10 in our DFT code (PAW, 480 eV, dipole correction) relaxed up to 6 Å on each side of the interface, and the same atoms of each slab alone, for up to three pairs of endings. The values are those of the pair with the highest work of separation less the cost of its two cuts, which is the potential's less what the bare slabs gain in DFT.", "check_against_measurements": {"summary": "The works were compared with published values for 30 pairs. The 6 pairs of solid elements, whose values rest on estimated surface energies, were 0.27 J/m² off (root mean square), but the 24 of a metal on a carbide, nitride or boride, mostly measured as liquid drops and then raised by 28% (the median by which the solid metals' calculated surface energies exceed their liquids' measured surface tensions), were 1.3 J/m² too high on average, and their differences hardly beat predicting none (1.15 against 1.26 J/m²). The work functions of 41 faces, nearly all of elements, were 0.31 eV off, and 0.11 eV too low on average. Works between other compounds, and the distance, are unchecked. About a fifth of the library was added after this comparison: most of its magnets, ordered alloys and semimetals, every crystal of over 24 atoms, and those with Pr, Nd or a noble gas.", "properties": {"work of separation": {"bar": "missed, with an error in a change of 1.18 J/m², against a bar of 0.45 and 1.44 for predicting no change", "least_change_taken_as_resolved": "1.45 J/m²"}, "contact potential": {"bar": "missed, with an error in a change of 0.41 eV, against a bar of 0.30 and 0.82 for predicting no change", "least_change_taken_as_resolved": "0.45 eV"}}}, "warnings": ["Nothing tests how far the two crystals would react in time, or whether this interface could be grown. Other faces, endings or oxygen contents can give very different values."], "substrate": {"formula": "La2BiO2", "space_group": "I4/mmm", "lattice_lengths_A": [4.058, 4.058, 14.129], "face": "(103)", "cells_in_the_ending": 1, "outer_planes_before_relaxing": "O, La₂Bi at 0.8 Å, O at 1.5 Å", "on_the_relaxed_bare_face": "each element's outermost atom lies at a depth of 0.0 Å for O, 0.6 Å for Bi and 0.7 Å for La", "bare_work_function_eV": 3.56}, "film": {"formula": "Ni2In3", "space_group": "P-3m1", "lattice_lengths_A": [4.377, 4.377, 5.264], "face": "(01-11)", "cells_in_the_ending": 1, "outer_planes_before_relaxing": "In, Ni at 0.4 Å, In at 1.0 Å, Ni at 1.6 Å", "on_the_relaxed_bare_face": "each element's outermost atom lies at a depth of 0.0 Å for In and 0.5 Å for Ni", "note": "The lattice lengths are the unstrained crystal's, and the bare levels the strained film's.", "bare_work_function_eV": 4.3}, "fit": "4 cells of Ni₂In₃(01-11) on 3 of La₂BiO₂(103), with [1-101] along [3-1-1], in 113.5 Å² and 140 atoms; the film is strained by +4.6% and −4.5% in the plane and +0.5% along its normal", "values": {"work_of_separation_J_per_m2": 1.04, "shortest_distance_across_A": 1.98, "contact_potential_eV": 0.73}, "standard_errors": {}, "definitions": {"work_of_separation_J_per_m2": "The energy to part the interface into two relaxed slabs, with the film still strained.", "shortest_distance_across_A": "The shortest distance between an atom of the substrate and one of the film.", "contact_potential_eV": "The film's work function less the substrate's, on the bare faces that join."}, "search": ["the learned potential PET-MAD, with D3's dispersion, relaxed 32 placings, and has a work of separation of 1.07 J/m² for this one", "La₂BiO₂ ends, before relaxing and in one cell of its face, in O, La₂Bi at 0.8 Å, O at 1.5 Å", "Ni₂In₃ ends, before relaxing and in one cell of its face, in In, Ni at 0.4 Å, In at 1.0 Å, Ni at 1.6 Å"], "other_endings": [], "bonding": "shortest distance across 1.98 Å (Ni–O, the film's atom first); contacts within 1.17 times their covalent radii and 0.7 Å of both atoms' shortest: Ni–O 0.9 per nm² at 1.98 Å, In–O 0.9 per nm² at 2.27 Å, Ni–Bi 1.8 per nm² at 2.84–2.87 Å, In–Bi 2.6 per nm² at 2.89–3.25 Å, Ni–La 1.8 per nm² at 3.09–3.52 Å, In–La 6.2 per nm² at 3.36–3.78 Å", "structure": {"cell_A": [[2.029, 9.325, 0.0], [-12.173, 0.0, 0.0], [0.0, 0.0, 38.4]], "symbols": "O La Bi La O O La Bi La O O La Bi La O O La Bi La O O La Bi La O O La Bi La O O La Bi La O O La Bi La O O La Bi La O O La Bi La O O La Bi La O O La Bi La O In Ni In Ni In In Ni In Ni In In Ni In Ni In In Ni In Ni In In Ni In Ni In In Ni In Ni In In Ni In Ni In In Ni In Ni In In Ni In Ni In In Ni In Ni In In Ni In Ni In In Ni In Ni In In Ni In Ni In In Ni In Ni In In Ni In Ni In In Ni In Ni In", "substrate_atoms": 60, "positions_from_the_learned_potential_A": [[-8.12, 3.77, 7.4], [-8.12, 1.61, 8.28], [-8.12, 7.67, 8.48], [-6.09, 4.71, 8.06], [-6.09, 2.52, 8.94], [-8.12, 1.39, 10.55], [-6.09, 8.44, 11.32], [-8.12, 5.49, 11.04], [-6.09, 2.3, 11.38], [-10.15, 0.08, 12.09], [-6.09, 8.01, 13.64], [-6.08, 5.74, 14.33], [-8.36, 2.71, 14.33], [-8.12, 8.94, 14.44], [-8.11, 6.67, 15.17], [-6.04, 5.3, 16.66], [-6.1, 3.03, 17.35], [-7.52, 0.0, 17.63], [-8.09, 6.17, 17.47], [-8.08, 3.92, 17.93], [-4.06, 3.77, 7.4], [-4.06, 1.61, 8.28], [-4.07, 7.67, 8.48], [-2.03, 4.71, 8.06], [-2.03, 2.52, 8.94], [-4.06, 1.39, 10.55], [-2.03, 8.44, 11.32], [-4.06, 5.49, 11.04], [-2.03, 2.3, 11.38], [-6.09, 0.08, 12.09], [-2.01, 8.02, 13.62], [-2.02, 5.75, 14.32], [-4.1, 2.82, 14.16], [-4.06, 8.92, 14.4], [-4.04, 6.65, 15.12], [-2.03, 5.2, 16.6], [-2.08, 2.88, 17.11], [-2.2, 9.11, 17.34], [-4.03, 6.06, 17.47], [-4.0, 3.75, 18.05], [-0.0, 3.77, 7.4], [-0.01, 1.61, 8.28], [-0.01, 7.67, 8.48], [-10.15, 4.71, 8.06], [-10.15, 2.52, 8.94], [-0.0, 1.39, 10.55], [-10.15, 8.44, 11.32], [-0.01, 5.49, 11.04], [-10.15, 2.3, 11.38], [-2.03, 0.08, 12.09], [-10.15, 8.03, 13.66], [-10.17, 5.78, 14.43], [0.27, 2.71, 14.32], [-0.0, 8.93, 14.44], [-0.02, 6.7, 15.19], [-10.2, 5.3, 16.76], [-10.11, 3.05, 17.54], [-9.93, 9.18, 17.88], [-0.07, 6.1, 17.56], [-0.14, 3.72, 18.06], [-7.71, 6.35, 31.0], [-5.18, 6.21, 30.49], [-6.19, 3.72, 30.36], [-8.88, 8.48, 29.47], [-6.28, 8.17, 29.1], [-4.93, 5.66, 27.99], [-9.43, 0.71, 27.62], [-8.45, 7.63, 27.02], [-5.96, 7.58, 26.38], [-6.9, 4.92, 26.03], [-9.14, 0.1, 24.92], [-8.02, 6.8, 24.55], [-5.52, 6.71, 23.94], [-6.57, 4.32, 23.32], [-9.07, 8.67, 22.87], [-7.73, 6.19, 21.9], [-5.14, 5.9, 21.44], [-2.72, 6.05, 20.69], [-8.83, 8.12, 20.25], [-6.25, 7.85, 20.01], [-4.16, 8.68, 31.0], [-1.63, 8.55, 30.49], [-2.64, 6.05, 30.36], [-7.36, 1.48, 29.47], [-4.76, 1.18, 29.1], [-1.38, 7.99, 27.99], [-5.88, 3.04, 27.62], [-6.93, 0.63, 27.02], [-4.44, 0.58, 26.38], [-3.35, 7.25, 26.03], [-5.58, 2.47, 24.91], [-4.49, 9.13, 24.56], [-2.0, 9.12, 23.95], [-3.03, 6.68, 23.34], [-7.54, 1.68, 22.91], [-4.18, 8.56, 21.88], [-1.54, 8.25, 21.56], [0.77, 8.46, 20.52], [-7.29, 1.14, 20.24], [-4.69, 0.87, 19.98], [-11.26, 4.02, 31.0], [-8.73, 3.88, 30.49], [-9.74, 1.39, 30.36], [-0.25, 6.15, 29.47], [-9.83, 5.84, 29.1], [-8.48, 3.32, 27.99], [1.22, 7.7, 27.62], [0.17, 5.3, 27.02], [-9.51, 5.24, 26.38], [-10.45, 2.59, 26.03], [-10.6, 7.16, 24.95], [0.59, 4.49, 24.61], [-9.06, 4.37, 23.97], [-10.13, 1.96, 23.37], [-0.44, 6.45, 23.1], [-11.29, 3.9, 22.05], [-8.71, 3.53, 21.51], [-6.26, 3.58, 20.74], [-0.21, 6.04, 20.6], [-9.92, 5.65, 20.23], [-2.64, 1.69, 31.0], [-0.11, 1.55, 30.49], [0.91, 8.38, 30.36], [-3.8, 3.81, 29.47], [-1.21, 3.51, 29.1], [0.14, 0.99, 27.99], [-2.33, 5.37, 27.62], [-3.38, 2.97, 27.02], [-0.89, 2.91, 26.38], [-1.83, 0.26, 26.03], [-2.07, 4.76, 24.93], [-2.97, 2.17, 24.53], [-0.46, 2.05, 23.98], [0.51, 9.04, 23.29], [-3.96, 4.04, 22.83], [-2.66, 1.62, 21.81], [-0.05, 1.3, 21.55], [-9.82, 1.25, 20.69], [-3.7, 3.55, 20.01], [-1.04, 3.49, 20.12]], "relaxed_positions_A": [[-8.12, 3.77, 7.4], [-8.12, 1.61, 8.28], [-8.12, 7.67, 8.48], [-6.09, 4.71, 8.06], [-6.09, 2.52, 8.94], [-8.12, 1.39, 10.55], [-6.09, 8.44, 11.32], [-8.12, 5.49, 11.04], [-6.09, 2.3, 11.38], [-10.15, 0.08, 12.09], [-6.1, 8.04, 13.66], [-6.07, 5.77, 14.32], [-8.16, 2.75, 14.31], [-8.13, 8.95, 14.44], [-8.11, 6.67, 15.15], [-6.03, 5.31, 16.66], [-6.08, 3.03, 17.32], [-7.6, 0.03, 17.62], [-8.1, 6.15, 17.46], [-8.07, 3.9, 17.93], [-4.06, 3.77, 7.4], [-4.06, 1.61, 8.28], [-4.07, 7.67, 8.48], [-2.03, 4.71, 8.06], [-2.03, 2.52, 8.94], [-4.06, 1.39, 10.55], [-2.03, 8.44, 11.32], [-4.06, 5.49, 11.04], [-2.03, 2.3, 11.38], [-6.09, 0.08, 12.09], [-2.02, 8.03, 13.63], [-2.02, 5.75, 14.31], [-4.08, 2.81, 14.2], [-4.05, 8.94, 14.41], [-4.04, 6.66, 15.13], [-2.02, 5.2, 16.61], [-2.07, 2.87, 17.15], [-2.2, 9.17, 17.33], [-4.01, 6.07, 17.48], [-3.99, 3.76, 18.07], [-0.0, 3.77, 7.4], [-0.01, 1.61, 8.28], [-0.01, 7.67, 8.48], [-10.15, 4.71, 8.06], [-10.15, 2.52, 8.94], [-0.0, 1.39, 10.55], [-10.15, 8.44, 11.32], [-0.01, 5.49, 11.04], [-10.15, 2.3, 11.38], [-2.03, 0.08, 12.09], [-10.14, 8.03, 13.66], [-10.16, 5.75, 14.38], [0.09, 2.74, 14.29], [0.0, 8.93, 14.44], [-0.01, 6.68, 15.17], [-10.2, 5.24, 16.7], [-10.1, 3.02, 17.55], [-9.95, 9.21, 17.74], [-0.04, 6.1, 17.53], [-0.12, 3.71, 18.1], [-7.7, 6.33, 31.02], [-5.17, 6.2, 30.51], [-6.18, 3.7, 30.38], [-8.87, 8.46, 29.49], [-6.27, 8.16, 29.12], [-4.92, 5.64, 28.01], [-9.42, 0.7, 27.64], [-8.44, 7.61, 27.04], [-5.95, 7.56, 26.4], [-6.89, 4.91, 26.05], [-9.14, 0.1, 24.92], [-8.02, 6.8, 24.57], [-5.53, 6.7, 23.93], [-6.58, 4.33, 23.32], [-9.09, 8.68, 22.87], [-7.76, 6.2, 21.89], [-5.18, 5.9, 21.42], [-2.74, 6.05, 20.72], [-8.88, 8.2, 20.21], [-6.29, 7.88, 20.04], [-4.15, 8.67, 31.02], [-1.62, 8.53, 30.51], [-2.63, 6.03, 30.38], [-7.34, 1.47, 29.49], [-4.75, 1.17, 29.12], [-1.37, 7.97, 28.01], [-5.87, 3.03, 27.64], [-6.92, 0.62, 27.04], [-4.43, 0.57, 26.4], [-3.34, 7.24, 26.05], [-5.58, 2.46, 24.92], [-4.49, 9.11, 24.58], [-2.0, 9.11, 23.95], [-3.04, 6.7, 23.36], [-7.54, 1.68, 22.89], [-4.2, 8.56, 21.87], [-1.55, 8.27, 21.55], [0.78, 8.45, 20.55], [-7.31, 1.12, 20.23], [-4.72, 0.89, 19.98], [-11.25, 4.0, 31.02], [-8.72, 3.87, 30.51], [-9.73, 1.37, 30.38], [-0.24, 6.13, 29.49], [-9.82, 5.83, 29.12], [-8.47, 3.31, 28.01], [1.23, 7.69, 27.64], [0.18, 5.28, 27.04], [-9.5, 5.23, 26.4], [-10.44, 2.57, 26.05], [-10.6, 7.15, 24.96], [0.59, 4.47, 24.63], [-9.06, 4.36, 24.0], [-10.14, 1.99, 23.38], [-0.45, 6.46, 23.12], [-11.3, 3.92, 22.04], [-8.73, 3.59, 21.54], [-6.29, 3.58, 20.73], [-0.23, 6.04, 20.62], [-9.94, 5.67, 20.23], [-2.63, 1.67, 31.02], [-0.1, 1.54, 30.51], [0.92, 8.37, 30.38], [-3.79, 3.8, 29.49], [-1.2, 3.5, 29.12], [0.15, 0.98, 28.01], [-2.32, 5.36, 27.64], [-3.37, 2.95, 27.04], [-0.87, 2.9, 26.4], [-1.82, 0.24, 26.05], [-2.07, 4.76, 24.94], [-2.97, 2.16, 24.53], [-0.46, 2.05, 23.99], [0.5, 9.06, 23.34], [-3.98, 4.05, 22.82], [-2.67, 1.6, 21.8], [-0.07, 1.31, 21.56], [-9.82, 1.29, 20.73], [-3.72, 3.56, 20.03], [-1.07, 3.5, 20.15]], "largest_force_eV_per_A": 0.044}, "run_times": ["structure search with the learned potential PET-MAD and D3 (140 atoms): 236 s on 16 vCPUs (AMD EPYC).", "r²SCAN+rVV10 relaxation of a slab in our DFT code, 3 runs (60 to 140 atoms): 84 to 910 s each on 16 vCPUs (Intel Xeon).", "r²SCAN+rVV10 single point of a slab in our DFT code (140 atoms): 209 s on 60 vCPUs (AMD EPYC).", "r²SCAN+rVV10 single point of a slab in our DFT code, 2 runs (60 to 80 atoms): 113 to 131 s each on 16 vCPUs (Intel Xeon)."]}